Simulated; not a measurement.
{"formula": "ZrNiPtAl", "space_group": "F-43m", "property": "relaxed structure and formation energy", "method": {"name": "r²SCAN", "program": "dft", "known_error": "On alloys and other crystals with few anions or none in our tests, it missed measured formation enthalpies by 0.05 eV per atom and volumes by 1.5% on average. Its competing phases and elements may have used any of our builds. Put on one zero, their energies agreed within 0.13 meV per atom in nine of ten, but about one magnetic run in fifty ended in another state."}, "notes": ["A learned potential took the relaxation's first steps, and DFT finished it. No distortion of lower symmetry was looked for, except any that an order of spins or orbitals brings, so the crystal may be unstable against one.", "The values with spin–orbit coupling rest on a further run, with no atom moved. All the others leave it out.", "The hull is built from a list of measured and predicted phases of these elements, in the same method. Most of those were relaxed by a learned potential and then loosely by DFT, which in a few left the potential's cell as it was.", "In our tests the cohesive energies of 22 transition metals missed by 0.4 eV per atom on average, and a compound carries its elements' errors in proportion.", "The states at the Fermi level are averaged over about 0.1 eV.", "The formation energy is relative to ω-Zr (lower in r²SCAN than its usual form), ferromagnetic fcc Ni, fcc Pt and fcc Al.", "Our list of phases has no other structure of this formula, so none was compared."], "structure": {"cell": {"a": 6.287}, "sites": [["Zr", "4a", 0, 0, 0], ["Ni", "4c", 0.25, 0.25, 0.25], ["Pt", "4d", 0.75, 0.75, 0.75], ["Al", "4b", 0.5, 0.5, 0.5]], "relaxed_in": "r²SCAN", "before_relaxation": {"source": "a calculated one from the Open Quantum Materials Database", "space_group": "F-43m", "cell": {"a": 6.327}, "sites": [["Zr", "4a", 0, 0, 0], ["Ni", "4c", 0.25, 0.25, 0.25], ["Pt", "4d", 0.75, 0.75, 0.75], ["Al", "4b", 0.5, 0.5, 0.5]]}}, "values": {"formation_energy_eV_per_atom": -0.84, "energy_above_hull_meV_per_atom": 102, "cohesive_energy_eV_per_atom": 5.74, "band_gap_eV": 0.0, "states_at_fermi_level_per_eV_per_atom": 0.66, "unenhanced_sommerfeld_coefficient_mJ_per_K2_per_mol_of_atoms": 1.55, "density_g_per_cm3": 9.94, "volume_Å3_per_atom": 15.53, "magnetic_order": "none", "formation_energy_with_spin_orbit_eV_per_atom": -0.833, "band_gap_with_spin_orbit_eV": 0.0, "states_at_fermi_level_with_spin_orbit_per_eV_per_atom": 0.67, "dimensions_of_bonding": 3, "is_polar": false, "nearest_neighbours_Å": {"Ni–Al": 2.72, "Zr–Ni": 2.72, "Zr–Pt": 2.72}, "neighbours": {"Zr": "4 Ni at 2.72 Å, 4 Pt at 2.72 Å and 6 Al at 3.14 Å", "Ni": "4 Al at 2.72 Å, 4 Zr at 2.72 Å and 6 Pt at 3.14 Å", "Pt": "4 Zr at 2.72 Å, 4 Al at 2.72 Å and 6 Ni at 3.14 Å", "Al": "4 Ni at 2.72 Å, 4 Pt at 2.72 Å and 6 Zr at 3.14 Å"}, "lowest_mixture_of_other_formulas": [{"formula": "NiAl", "space_group": "Pm-3m", "share_of_atoms": 0.5, "formation_energy_eV_per_atom": -0.676, "structure_is_from": "the Materials Project"}, {"formula": "ZrPt", "space_group": "Cmcm", "share_of_atoms": 0.5, "formation_energy_eV_per_atom": -1.207, "structure_is_from": "the Materials Project"}], "energy_above_that_mixture_meV_per_atom": 102}, "notes_on_the_results": {"notes": ["No lower state came from starting with parallel or opposed spins."]}, "run_times": {"relaxation_and_ground_state": ["The learned potential PET-OMat, first guess at the structure, which DFT may not use (4 atoms): 7 s on 4 vCPUs (Intel Xeon).", "r²SCAN single point, 7 runs: from 6 s (4 atoms, 8×8×8 k-mesh, light settings) to 37 s (8 atoms, 256 k-points, spin-polarised, light settings) on 4 vCPUs (Intel Xeon), summing to 1.8 min.", "r²SCAN relaxation, 2 runs (4 atoms): 8 s (9×9×9 k-mesh, 4 steps) and 16 s (15×15×15 k-mesh, 2 steps) on 4 vCPUs (Intel Xeon).", "r²SCAN single point with band energies (4 atoms, 9×9×9 k-mesh, bands at 132 k-points): 13 s on 4 vCPUs (Intel Xeon).", "r²SCAN single point with density of states (4 atoms, 13×13×13 k-mesh): 12 s on 4 vCPUs (Intel Xeon).", "r²SCAN+SOC single point with density of states (4 atoms, 13×13×13 k-mesh): 6 s on 16 vCPUs (AMD EPYC).", "Together these used 12 vCPU-minutes."]}}